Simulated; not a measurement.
{"formula": "Hf2TiRh9", "space_group": "P4/mmm", "property": "electric field gradients and quadrupole couplings", "method": {"name": "r²SCAN", "program": "dft", "known_error": "In our tests on 74 crystals, 83 quadrupole couplings of various elements lay typically 10% from the measured ones, and within 25% four times in five, though small ones can be far off."}, "notes": ["The gradients are for atoms at rest. Vzz is the tensor's principal value of largest size. A coupling is the size of eQVzz/h, for the isotope's tabulated quadrupole moment Q (Stone, IAEA, INDC(NDS)-0833, 2021). A site's number counts its element's sites in the structure's order.", "Spin–orbit coupling is left out, which can move the gradients at and beside Hf. In our tests it moved some heavy elements' by next to nothing, and Bi's in Bi₂Se₃ by over half."], "caution": "Some of these results are doubtful; see the notes after them.", "structure": {"cell": {"a": 3.886, "c": 11.646}, "sites": [["Hf", "2g", 0, 0, 0.3315], ["Ti", "1a", 0, 0, 0], ["Rh", "1c", 0.5, 0.5, 0], ["Rh", "2e", 0, 0.5, 0.5], ["Rh", "2h", 0.5, 0.5, 0.3305], ["Rh", "4i", 0, 0.5, 0.1597]], "relaxed_in": "r²SCAN", "starting_structure": "a guess, made by putting other elements into another crystal's structure, and relaxing or resizing it with learned potentials"}, "values": {"sites": {"Hf": {"Vzz_1e21_V_per_m2": null}, "Ti": {"Vzz_1e21_V_per_m2": -0.21, "asymmetry": 0.0, "Vzz_axis": "along c", "isotope": "49Ti", "quadrupole_coupling_size_MHz": 1.24, "highest_NQR_line_MHz": 0.265}, "Rh1": {"Vzz_1e21_V_per_m2": -2.92, "asymmetry": 0.0}, "Rh2": {"Vzz_1e21_V_per_m2": -3.9, "asymmetry": 0.08}, "Rh3": {"Vzz_1e21_V_per_m2": -4.04, "asymmetry": 0.0}, "Rh4": {"Vzz_1e21_V_per_m2": -3.51, "asymmetry": 0.03}}}, "ground_state": {"method": "r²SCAN", "program": "dft", "energy_above_hull_meV_per_atom": 2, "magnetic_order": "none"}, "notes_on_the_results": {"notes": ["In 10²¹ V/m², Vzz comes out as +0.05 (asymmetry 0.00) at Hf. That isn't given as a value, since it changes much with the k-points.", "At Ti, a coarser mesh of k-points changes the gradient by 20%.", "At Rh1, Rh2, Rh3 and Rh4, a coarser mesh of k-points may change the gradient by up to a quarter, or by 0.04 × 10²¹ V/m² where it is small."]}, "run_times": {"this_property": ["r²SCAN single point with electric field gradients (12 atoms, 1,024 k-points): 19 s on 16 vCPUs (AMD EPYC).", "r²SCAN single point with electric field gradients (12 atoms, 486 k-points): 53 s on 4 vCPUs (Intel Xeon).", "Together these used 8.6 vCPU-minutes."]}}